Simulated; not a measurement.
{"formula": "Ba3CeS7", "space_group": "Imm2", "property": "effective masses", "method": {"name": "r²SCAN+rVV10 without spin–orbit coupling or phonons, as the bare bands' conductivity masses, averaged over each edge's carriers at 300 K", "program": "The DFT code and BoltzTraP2 26.3.1"}, "notes": ["A carrier's mass is the harmonic mean over directions.", "The distance to the next band is the least at one k-point, among the states within 0.1 eV of the edge.", "A density-of-states mass gives the effective density of states at 300 K, and can lie under the conductivity mass where a band isn't parabolic.", "Values are capped at 50 mₑ. A heavier mass is only rough, and the interpolation's noise can make it far too light.", "Coordinates of k are in the reciprocal axes of the conventional cell.", "The remaining notes are on the crystal's structure and ground state.", "r²SCAN leaves the 4f electron of trivalent Ce at the Fermi level, which can make an insulator a metal. A partly filled 4f shell has several states in r²SCAN, and a calculation can end in one that is up to 0.1 eV per atom above the lowest.", "The gap in r²SCAN+rVV10 is typically 20 to 30% too narrow, by our tests."], "caution": "Some of these results are doubtful; see the notes after them.", "values": {"electron_mass_mₑ": 34, "electron_masses_by_direction_mₑ": {"along a": 13, "along c": "over 50", "along b": "over 50"}, "electron_density_of_states_mass_mₑ": 27, "effective_density_of_conduction_states_at_300_K_per_cm3": 3.6e+21, "conduction_bottom_at": "zone-boundary point k = (0.5, 0.5, 0.5)", "distance_to_the_next_conduction_band_eV": 0.0, "hole_mass_mₑ": 2.3, "hole_masses_by_direction_mₑ": {"along a": 1.5, "along b": 1.8, "along c": 9.6}, "hole_density_of_states_mass_mₑ": 3.2, "effective_density_of_valence_states_at_300_K_per_cm3": 1.5e+20, "valence_top_at": "zone-boundary point k = (0, 1, 0)", "distance_to_the_next_valence_band_eV": 0.13}, "structure": {"cell": {"a": 5.559, "b": 11.984, "c": 9.113}, "sites": [["Ba", "2a", 0, 0, 0], ["Ba", "4d", 0, 0.2585, 0.2958], ["Ce", "2b", 0, 0.5, 0.9132], ["S", "2a", 0, 0, 0.3568], ["S", "4c", 0.3127, 0, 0.7034], ["S", "4d", 0, 0.271, 0.951], ["S", "4d", 0, 0.4129, 0.6169]], "relaxed_in": "r²SCAN+rVV10", "starting_structure": "a calculated one, made by putting other elements into a structure from the Materials Project or the Crystallography Open Database and relaxing it with the learned potential PET-OMat"}, "ground_state": {"method": "r²SCAN+rVV10", "program": "dft", "energy_above_hull_meV_per_atom": 6, "magnetic_order": "none"}, "notes_on_the_results": {"notes": ["Electrons, whose edge lies at the zone-boundary point k = (0.5, 0.5, 0.5): 12.9 mₑ along a, 120 along c and 470 along b, with a harmonic mean of 34.1. Their density-of-states mass, with all bands and valleys, is 27.3 mₑ. At the edge's own wavevector, the next band lies 0.06 eV higher. Among the states within 0.1 eV of the edge, that vertical distance falls to zero.", "HSE06 puts the conduction bottom near k = (0.2, 0.5, 0.5), so the electrons' masses may differ from these.", "The conduction band may be cerium's 4f, which r²SCAN misplaces.", "The remaining notes are on the crystal's structure and ground state.", "Its Ce comes out tetravalent, with no moment, which is doubtful in a compound without N, O, F or Cl: in our tests Ce was trivalent in all 30 such compounds that had a gap and a measured structure, though most of their formulas ask for that. So the real crystal, if it exists, may have moments on Ce, and then a narrower gap or none, whatever the method's usual error."], "on_the_method": {"known_error": "We have no test on bands as narrow as its electrons', whose masses depend strongly on the functional, and whose real carriers often hop as small polarons."}}, "run_times": {"this_property": ["r²SCAN+rVV10 single point with band energies (11 atoms, 32 k-points, bands at 38 k-points): 17 s on 4 vCPUs (AMD EPYC).", "r²SCAN+rVV10 single point with band energies, 4 runs (11 atoms, 32 k-points): from 10 s (bands at 142 k-points) to 38 s (bands at 320 k-points) on 16 vCPUs (Intel Xeon), summing to 94 s.", "BoltzTraP2, band interpolation and Boltzmann transport (11 atoms, 12 bands, 386 irreducible k-points): 12 s on 4 vCPUs (Intel Xeon).", "Together these used 27 vCPU-minutes."]}}